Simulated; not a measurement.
{"fragment": "CH3C(C)CCH3", "formula": "C5H6", "face": "CsCl-type RuSi(110)", "about": "Part of a network of reactions for the thermal atomic layer deposition of RuSi on itself. The slab was cut from the crystal at rev-vdW-DF2's lattice (a = 2.931 Å), and is 6.3 Å thick, with its lowest 50% of atoms held and Ru and Si outermost. In rev-vdW-DF2 it had the lowest surface energy of 8 endings of 5 low-index faces that aren't polar, each in its smallest cell, at chemical potentials midway between those of the film's equilibria with its two neighbouring solids. In rev-vdW-DF2's tests of this slab with Cl, CO and an adatom, a finer k-mesh than the energies' moved an energy of adsorption by up to 0.03 eV (1.5%), a wider cell (where the site was the same) by 0.02 eV (1.1%), and more held layers by 0.04 eV (2.2%), where the percentages are of those energies' mean size. The film is taken to be this form of the crystal, though it may grow in another, or be amorphous.", "method": "Plane-wave PAW DFT. rev-vdW-DF2 made the structures and vibrations, from starts that learned potentials proposed, and r²SCAN+rVV10, optB88-vdW and RPBE are single points on those structures. optB88-vdW is close kin to rev-vdW-DF2, so their agreement shows little, and RPBE has no dispersion, so it binds large fragments too weakly. A star marks what is adsorbed. Each fragment is alone in its cell on a clean face, where a film that grows is crowded and rough. Energies are electronic, with no zero-point energy unless they say so. The slab is Ru32Si32, with its lowest 32 atoms held, in a cell of 0.97 nm² by 25 Å, with a dipole correction. Its k-mesh is 2×2 shifted for structures and 3×3 for energies, which are extrapolated from a Gaussian smearing of 0.2 eV. Each energy had a search for lower electronic states. rev-vdW-DF2's also tested for a magnet, and the other methods have spin only where it found one. Free molecules and solids were relaxed in rev-vdW-DF2 too, in cells and meshes of their own, and each method has one cutoff for them and the slab. Atoms count as bonded within 1.22 times the sum of their covalent radii plus 0.1 Å, and hollows of different stacking aren't told apart. Wavenumbers are with the slab held still, so by the reduced mass the stretch of a bond to one of its atoms is too low, by up to about half where that atom is much the lighter.", "search": "The learned potential PET-MAD relaxed 112 starts, which were made by docking it at random sites. It then tried 96 changes to the lowest. Another learned potential relaxed 144 more starts. DFT relaxed 5 of the proposed structures.", "known_errors": ["Against 9 binding energies of H, O and small molecules on Ru, Rh and Ir, derived from measurements, the mean absolute error was 0.33 eV (29% of the mean size) in rev-vdW-DF2, 0.49 (43%) in r²SCAN+rVV10, 0.33 (29%) in optB88-vdW and 0.29 (25%) in RPBE. In rev-vdW-DF2, all of them were too strong. RPBE's error is mostly that of NH₃ and two alkanes, which it binds too weakly or not at all. In rev-vdW-DF2, 7 differences between them of over 0.2 eV (0.61 on average) were 25% off, and 100% had the right sign. So rev-vdW-DF2 missed our pass mark (0.2 eV and 25%, with differences under 50% off and 85% right in sign). Trends between faces are barely tested. No measured case had a halogen, a precursor or a large ligand, or was on Mo or a compound.", "A random 75 early fragments were searched again, about three times as hard and from another seed. In rev-vdW-DF2 that found a state over 0.1 eV lower (3% of a mean formation energy) in 6 of them, by at most 0.8 eV. The larger ones among them had had about 50 to 65 starts on PET-MAD, where later ones have 112."], "first_starts_that_became_something_else_on_PET-MAD": {"cyclo[C(CH3)C(CH3)C]*": 1}, "formation_energy_eV": {"reaction": "5 CH4(g) → CH3C(C)CCH3* + 7 H2(g)", "rev-vdW-DF2": 4.72, "r²SCAN+rVV10": 5.33, "optB88-vdW": 4.66, "RPBE": 6.45, "range": "1.79 eV, 34% of their mean size (0.67 eV without RPBE)", "signs": "agree"}, "in_rev-vdW-DF2": {"bonded": "C to 2 Ru and 1 Si; C to 1 Ru; C to 1 Ru and 1 Si", "bonds_to_the_slab_Å": {"C1–Si(s)": [1.84], "C1–Ru(s)": [2.04, 2.13], "C2–Ru(s)": [2.28], "C7–Si(s)": [1.91], "C7–Ru(s)": [2.4]}, "own_bonds_Å": {"C1–C2": 1.43, "C2–C3": 1.51, "C2–C7": 1.43, "C7–C8": 1.51}, "bader_charge_e": -1.65, "bader_charges_e": {"C1": -1.03, "C2": -0.04, "C3": 0.03, "C7": -0.71, "C8": 0.02}, "work_function_eV": {"clean": 5.14, "with_it": 4.42}, "d_band_centre_of_the_bonded_atoms_when_clean_eV": -1.33, "largest_move_of_a_slab_atom_Å": 0.62, "wavenumbers_cm-1": "111 133 158 170 186 289 339 346 358 446 538 607 673 842 977 983 1001 1058 1091 1306 1336 1344 1355 1413 1421 1431 1442 2916 2933 2971 2995 2999 3027", "poses_and_their_eV_above_it_on_the_structures_mesh": [["C to 2 Ru and 1 Si; C to 1 Ru; C to 1 Ru and 1 Si", 0.0], ["C to 2 Ru and 1 Si; C to 1 Ru; C to 1 Ru and 1 Si", 0.11], ["C to 2 Ru and 1 Si; C to 1 Ru", 0.74], ["C to 1 Ru and 2 Si; C to 1 Ru; C to 2 Ru", 0.78]], "structure_Å": "C1 0.00 0.00 1.05; C2 -0.95 -0.30 2.08; C3 -0.64 -1.30 3.16; H4 -0.37 -0.75 4.08; H5 -1.49 -1.95 3.40; H6 0.22 -1.92 2.88; C7 -2.20 0.38 2.00; C8 -3.29 0.08 3.00; H9 -4.25 0.51 2.69; H10 -3.01 0.54 3.96; H11 -3.44 -1.00 3.17; Si(s) 1.22 -0.99 0.09; Ru(s) 0.00 1.65 -0.15; Ru(s) -1.67 -0.74 -0.05; Si(s) -2.45 1.66 0.61"}, "run_times": ["a search for a fragment's poses with the learned potential PET-MAD (75 atoms): 464 s on 16 vCPUs (Intel Xeon).", "relaxations with a learned potential, and not DFT (75 atoms): 21 s on one shared H100.", "rev-vdW-DF2 relaxation of a slab, 6 runs (64 to 75 atoms): 22 to 440 s each on 16 vCPUs (AMD EPYC, Intel Xeon).", "rev-vdW-DF2 single point on a slab, with a search for lower electronic states, 3 runs (64 to 75 atoms): 13 to 625 s each on 16 vCPUs (AMD EPYC, Intel Xeon).", "r²SCAN+rVV10 single point on a slab, with a search for lower electronic states, 2 runs (64 to 75 atoms): 79 to 146 s each on 16 vCPUs (AMD EPYC, Intel Xeon).", "optB88-vdW single point on a slab, with a search for lower electronic states, 2 runs (64 to 75 atoms): 22 to 38 s each on 16 vCPUs (AMD EPYC).", "RPBE single point on a slab, with a search for lower electronic states, 2 runs (64 to 75 atoms): 19 to 24 s each on 16 vCPUs (AMD EPYC).", "rev-vdW-DF2 force constants of an adsorbate by finite differences in the DFT code, 2 runs (75 atoms): 380 to 449 s each on 16 vCPUs (AMD EPYC, Intel Xeon)."]}